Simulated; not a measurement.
{"formula": "BaNi2Al5", "space_group": "Immm", "property": "surface energy and work function", "of": {"face": "(0 1 1)", "terminations": ["Ba, with Al at 0.83 Å beneath it as cut", "Al, with Ni at 0.77 Å beneath it as cut"]}, "method": {"name": "r²SCAN on a slab", "program": "dft", "known_error": "In our r²SCAN tests, work functions were 0.2 eV too low on average and up to 0.7 (37 faces of 16 crystals), and five elements' mean surface energies within 21% of measurement; compounds' are untested."}, "notes": ["The slab has no spin, so any moment that Ni would take up at the face is left out.", "The surface stress is rough: in our test on one face of a metal, it went from 0.8 to 1.9 N/m with the mesh and the thickness.", "The cut breaks 27.8 Ba–Al (3.47 to 3.61 Å), 7.9 Al–Al (2.75 Å), 7.9 Ba–Ni (3.46 Å) and 7.9 Ni–Al (2.47 Å) bonds per nm², for the two new faces together.", "The slab's two sides differ, so its energy and stress are their means, and any pair of numbers is in the order of the terminations.", "The slab is bare and stoichiometric. A learned potential (PET-OMat) chose its cut and starting positions, from which r²SCAN relaxed it, with its middle held. A reconstruction may have been missed, and no other thickness was tried."], "structure": {"cell": {"a": 4.055, "b": 7.091, "c": 10.188}, "sites": [["Ba", "2a", 0, 0, 0], ["Ni", "4j", 0.5, 0, 0.2753], ["Al", "2d", 0.5, 0, 0.5], ["Al", "8l", 0, 0.1869, 0.3298]], "relaxed_in": "r²SCAN", "starting_structure": "a calculated one from the Alexandria database", "slab": {"atoms": 24, "thickness_A": 17.5, "surface_cell": {"a": 4.06, "b": 6.53, "gamma": 71.9}}}, "values": {"mean_surface_energy_J_per_m2": 1.32, "work_function_eV": [1.89, 4.25], "mean_tensile_surface_stress_averaged_over_directions_N_per_m": 0.4, "outer_atoms_move_out_from_slab_middle_A": [{"Ba": -0.03}, {"Al": -0.41}]}, "ground_state": {"method": "r²SCAN", "program": "dft", "energy_above_hull_meV_per_atom": 30, "magnetic_order": "none"}, "notes_on_the_results": {"notes": ["Another cut of this face gives 1.27 J/m²."]}, "run_times": {"this_property": ["The learned potential PET-OMat, first guess at the structure, which DFT may not use (8 atoms): 9 s on 4 vCPUs (AMD EPYC).", "The learned potential PET-OMat, screening and relaxations of candidate slabs, 3 runs (at most 112 atoms): from 28 s (1 face) to 4.2 min (13 faces) on 16 vCPUs, summing to 5.8 min.", "r²SCAN relaxation in a fixed cell, 4 runs (cell with vacuum, 5 steps): from 29 s (48 atoms, 24 k-points) to 80 s (32 atoms, 36 k-points) on 16 vCPUs, summing to 4.2 min.", "r²SCAN single point, 8 runs: from 12 s (8 atoms, 1,536 k-points) to 1.8 min (48 atoms, 63 k-points, cell with vacuum) on 16 vCPUs, summing to 7.7 min.", "Together these used 4.7 vCPU-hours.", "These runs were for 4 cuts of its faces together."]}}